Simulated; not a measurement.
{"formula": "InSb3S6", "space_group": "P2_1/m", "property": "pair of antisites", "of": {"defect": "In and Sb on each other's sites", "charge": 0}, "method": {"name": "r²SCAN+rVV10 supercell, relaxed in a fixed cell", "program": "dft", "known_error": "It wasn't checked against measurement; in our tests larger cells changed it by up to 0.52 eV, and may change it by more where the two atoms aren't neighbours or leave their sites."}, "notes": ["Only the neutral defect was calculated, though in a crystal with a gap a charged one may cost less.", "An element's sites are numbered in the order in which the structure lists them.", "The values leave out spin–orbit coupling.", "The remaining notes are on the crystal's structure and ground state.", "The gap in r²SCAN+rVV10 is typically 20 to 30% too narrow, by our tests."], "values": {"energy_to_exchange_two_nearby_atoms_eV": null}, "structure": {"cell": {"a": 12.281, "b": 3.746, "c": 12.401, "beta": 104.09}, "sites": [["In", "2e", 0.055, 0.25, 0.2737], ["Sb", "2e", 0.2428, 0.25, 0.5917], ["Sb", "2e", 0.5589, 0.25, 0.1437], ["Sb", "2e", 0.8386, 0.25, 0.9449], ["S", "2e", 0.0228, 0.25, 0.8869], ["S", "2e", 0.2344, 0.25, 0.1989], ["S", "2e", 0.2786, 0.25, 0.8033], ["S", "2e", 0.5981, 0.25, 0.9575], ["S", "2e", 0.6254, 0.25, 0.4225], ["S", "2e", 0.9477, 0.25, 0.5994]], "relaxed_in": "r²SCAN+rVV10", "starting_structure": "a calculated one from the Alexandria database"}, "ground_state": {"method": "r²SCAN+rVV10", "program": "dft", "energy_above_hull_meV_per_atom": 104, "magnetic_order": "none"}, "notes_on_the_results": {"notes": ["Its energy isn't settled. Of the 29 atoms over 5.2 Å away, it moves 29 by more than the 0.5 Å that is allowed. The largest such move is S's 1.58 Å, so the supercell may be too small for it, or the crystal unstable. The crystal itself has a lower form, into which the defect lets it relax. With both atoms back on their own sites, the supercell of 60 atoms relaxes to 26 meV per atom under the crystal, or 1.59 eV in all. There S has moved furthest, by 1.57 Å, and to within 0.1 Å the space group is P2_1/m. In a supercell of 60 atoms that repeats every 11.2 Å, the calculation gave 0.64 eV for the exchange of In–Sb1 (4.06 Å). The swap is set against the supercell relaxed without it, which lies 1.59 eV under the undistorted crystal. A lone swap's energy in this crystal may be very different, so nothing here counts as a value. A learned potential (PET-OMat) gave DFT its first guess."]}, "run_times": {"this_property": ["The learned potential PET-OMat, relaxations of a supercell with an antisite pair (60 atoms, 5 defect positions): 97 s on 16 vCPUs (AMD EPYC).", "r²SCAN+rVV10 relaxation in a fixed cell, 6 runs (60 atoms, 4 k-points): from 45 s (10 steps) to 1.9 min (20 steps) on 16 vCPUs (Intel Xeon), summing to 7.3 min.", "r²SCAN+rVV10 single point, 13 runs: from 8 s (20 atoms, 36 k-points) to 59 s (60 atoms, 12 k-points) on 16 vCPUs (Intel Xeon), summing to 8.1 min.", "r²SCAN+rVV10 single point (20 atoms, 12 k-points): 8 s on 4 vCPUs (Intel Xeon).", "Together these used 4.5 vCPU-hours.", "Its runs, timed or not, include those on the perfect crystal."]}}